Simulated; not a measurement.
{"formula": "PrAsTe", "space_group": "Pnma", "property": "band gap under pressure", "method": {"name": "r²SCAN+rVV10, from cells of slightly less and more volume with the shape and atoms relaxed, at 0 K", "program": "our DFT code", "known_error": "In our tests of r²SCAN on nine mostly stiff crystals without moments, the gap's dE/d ln V was on average 1.0 eV from the measured one and its dE/dP 7 meV per GPa, though a soft crystal's error per GPa can be many times that; none of those tests used our PAW files with 4f in the core."}, "notes": ["With 4f held in the core, the band edges are those of the other electrons, and the real crystal may have a 4f level between them.", "The slopes leave out spin–orbit coupling, which can change them.", "The remaining notes are on the crystal's structure and ground state.", "Pr is calculated as trivalent, with its 4f electrons held in the core, so their moment and levels are left out. Its PAW file is pslibrary's, regenerated with an added f projector that was set by agreement with VASP.", "Without spin–orbit coupling, a narrow gap in r²SCAN+rVV10 of a compound of Sb, Te, Hg or Tl can be too wide as well as too narrow.", "The ground state's values with spin–orbit coupling are our DFT code's without it, plus the changes that VASP finds in r²SCAN, since our DFT code can't add it with our PAW files that hold 4f electrons in the core."], "caution": "Some of these results are doubtful; see the notes after them.", "structure": {"cell": {"a": 7.792, "b": 4.141, "c": 10.254}, "sites": [["Pr", "4c", 0.2258, 0.25, 0.1579], ["As", "4c", 0.0908, 0.25, 0.4617], ["Te", "4c", 0.0904, 0.25, 0.8516]], "relaxed_in": "r²SCAN+rVV10", "starting_structure": "a measured one from the Crystallography Open Database"}, "values": {"gap_slope_with_pressure_meV_per_GPa": -2.1, "gap_slope_with_log_volume_eV": 0.14, "least_direct_gap_slope_with_log_volume_eV": -0.4, "hydrostatic_bulk_modulus_GPa": 66.6}, "ground_state": {"method": "r²SCAN+rVV10", "program": "our DFT code", "energy_above_hull_meV_per_atom": 0, "band_gap_eV": 0.24, "band_gap_with_spin_orbit_eV": 0.2, "magnetic_order_without_4f_moments": "none"}, "notes_on_the_results": {"notes": ["With 1% less and more volume (steps of 0.01 in ln V), and the shape and atoms relaxed, the pressure changes by +0.68 and −0.65 GPa, which is a bulk modulus of 66.6 GPa. Each 1% of volume changes a by 0.32%, b by 0.30% and c by 0.37%.", "The r²SCAN+rVV10 gap changes by −1 meV when squeezed and by +1 meV when stretched, so dE/d ln V is 0.14 eV and dE/dP is −2.1 meV per GPa.", "The least direct gap changes by +4 meV when squeezed and by −4 meV when stretched, so its dE/d ln V is −0.40 eV and its dE/dP is 6.0 meV per GPa.", "A slope of under 1 eV in the volume is within the method's error, so even its sign is unsure.", "The remaining notes are on the crystal's structure and ground state.", "Learned potentials relaxed some other structures of this formula and put them higher, and DFT didn't calculate them, so one may still be lower.", "The ground state's band edges weren't searched for again with spin–orbit coupling, so its gap with that may be too wide."]}, "run_times": {"this_property": ["Our DFT code, r²SCAN+rVV10 relaxation in a fixed cell, 6 runs (12 atoms, 120 k-points): from 11 s (1 step) to 20 s (4 steps) on 16 vCPUs (AMD EPYC), summing to 98 s.", "Our DFT code, r²SCAN+rVV10 single point with band energies, 3 runs (12 atoms, 72 k-points, bands at 104 k-points): 13 to 17 s each on 16 vCPUs (AMD EPYC), summing to 43 s.", "Together these used 38 vCPU-minutes."]}}